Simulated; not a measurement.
{"formula": "VZnAl2", "space_group": "P4/mmm", "property": "Bader charges", "method": {"name": "r²SCAN, with Bader's analysis of the density", "program": "our DFT code", "known_error": "In our tests on over 100 crystals, our DFT code's and VASP's mean charges of an element differed by 0.01 e in the median, and by about 0.3 e at most, in perchlorates, where our DFT code's match a calculation with all the electrons."}, "notes": ["A Bader charge is not an oxidation state: in a salt it's usually smaller, and in an alloy it also counts how the atoms share the space.", "Our own script averages the atoms' charges, and gives any maximum of the density on a bond between two like atoms of a non-metal or metalloid to those atoms.", "Electrons between the atoms, as in an electride, count as an atom's unless the density has a maximum there."], "caution": "The crystal's structure or ground state is in some doubt; see the notes after the results.", "values": {"mean_charges_e": {"V": 0.38, "Zn": -0.97, "Al": 0.3}, "mean_basin_volumes_Å3": {"V": 13.4, "Zn": 17.5, "Al": 13.4}}, "structure": {"cell": {"a": 3.937, "c": 3.724}, "sites": [["V", "1a", 0, 0, 0], ["Zn", "1c", 0.5, 0.5, 0], ["Al", "2e", 0, 0.5, 0.5]], "relaxed_in": "r²SCAN", "starting_structure": "a calculated one, made by putting other elements into a structure from the Materials Project or the Crystallography Open Database and relaxing it with the learned potential PET-OMat"}, "ground_state": {"method": "r²SCAN", "program": "our DFT code", "energy_above_hull_meV_per_atom": 45, "magnetic_order": "antiferromagnetic"}, "notes_on_the_results": {"notes": ["The remaining notes are on the crystal's structure and ground state.", "Only some starts reach its moments, and DFT often gives such a metal moments that the real one lacks, so this one's may not be real.", "In its magnetic order, a distortion strains the crystal by up to 1.3%, which is averaged out in the structure that is given."]}, "run_times": {"this_property": ["Our DFT code, r²SCAN single point with Bader charges (8 atoms, 800 k-points, spin-polarised): 17 s on 16 vCPUs (AMD EPYC)."]}}